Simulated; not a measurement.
{"formula": "LiHfON", "space_group": "P4/mmm", "property": "effective masses", "method": {"name": "r²SCAN without spin–orbit coupling or phonons, as the bare bands' conductivity masses, averaged over each edge's carriers at 300 K", "program": "The DFT code and BoltzTraP2 26.3.1"}, "notes": ["A carrier's mass is the harmonic mean over directions.", "The distance to the next band is the least at one k-point, among the states within 0.1 eV of the edge.", "The remaining notes are on the crystal's structure and ground state.", "The ground state's two gaps alone don't show whether spin–orbit coupling has inverted the bands."], "caution": "Some of these results are doubtful; see the notes after them.", "structure": {"cell": {"a": 3.128, "c": 4.183}, "sites": [["Li", "1a", 0, 0, 0], ["Hf", "1d", 0.5, 0.5, 0.5], ["O", "1c", 0.5, 0.5, 0], ["N", "1b", 0, 0, 0.5]], "relaxed_in": "r²SCAN", "starting_structure": "a calculated one from the Open Quantum Materials Database"}, "values": {"electron_mass_mₑ": 0.099, "electron_masses_by_direction_mₑ": {"in the ab plane": 0.066, "along c": 5.3}, "electron_density_of_states_mass_mₑ": 0.29, "effective_density_of_conduction_states_at_300_K_per_cm3": 3.9e+18, "conduction_bottom_at": "Γ", "distance_to_the_next_conduction_band_eV": 4.81, "hole_mass_mₑ": 0.22, "hole_masses_by_direction_mₑ": {"in the ab plane": 0.16, "along c": 1.8}, "hole_density_of_states_mass_mₑ": 0.62, "effective_density_of_valence_states_at_300_K_per_cm3": 1.2e+19, "valence_top_at": "Γ", "distance_to_the_next_valence_band_eV": 0.0}, "ground_state": {"method": "r²SCAN", "program": "dft", "energy_above_hull_meV_per_atom": 36, "magnetic_order": "none"}, "notes_on_the_results": {"notes": ["Two bands meet at the valence top, to within 5 meV.", "The gap of these bands, 0.21 eV, is well under HSE06's with spin–orbit coupling, 0.63, so a light band's mass is probably too light.", "A check of the slopes at some points suggests that the interpolation makes the electrons about 9% too heavy.", "The remaining notes are on the crystal's structure and ground state.", "In r²SCAN, a gap as narrow as this crystal's is often half the real one, or less."], "on_the_method": {"known_error": "These bands' gap is far from HSE06's, which our tests don't cover, and a light band's mass can then be off by a factor of two or more."}}, "run_times": {"this_property": ["r²SCAN single point with band energies, 5 runs (4 atoms, 490 k-points): from 3 s (bands at 126 k-points) to 5 s (bands at 320 k-points) on 4 vCPUs (AMD EPYC), summing to 21 s.", "BoltzTraP2, band interpolation and Boltzmann transport (4 atoms, 4 bands, 576 irreducible k-points): 10 s on 4 vCPUs (Intel Xeon).", "Together these used 2.1 vCPU-minutes."]}}